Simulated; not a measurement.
{"formula": "Ce2Zn5Pb", "space_group": "Cmcm", "property": "a calculation that gave no result", "of": {"calculation": "magnetocrystalline anisotropy", "settings": {"functional": "r2SCAN", "self-consistent": false}}, "method": {"name": "magnetocrystalline anisotropy, for the crystal as relaxed in r²SCAN", "program": "dft"}, "notes": ["The remaining notes are on the crystal's structure and ground state.", "r²SCAN leaves the 4f electron of trivalent Ce at the Fermi level, which can make an insulator a metal. A partly filled 4f shell has several states in r²SCAN, and a calculation can end in one that is up to 0.1 eV per atom above the lowest.", "r²SCAN can give a metal moments that are too large, or that the real one lacks, and can choose the wrong order."], "caution": "The crystal's structure or ground state is in some doubt; see the notes after the results.", "structure": {"cell": {"a": 4.502, "b": 16.647, "c": 9.09}, "sites": [["Ce", "4a", 0, 0, 0], ["Ce", "4c", 0, 0.2062, 0.25], ["Zn", "4c", 0, 0.3921, 0.25], ["Zn", "8f", 0, 0.1857, 0.6102], ["Zn", "8f", 0, 0.3397, 0.5129], ["Pb", "4c", 0, 0.5556, 0.25]], "relaxed_in": "r²SCAN", "starting_structure": "a measured one from the Crystallography Open Database"}, "ground_state": {"method": "r²SCAN", "program": "dft", "energy_above_hull_meV_per_atom": 0, "magnetic_order": "ferromagnetic", "kind_of_order_is_decided_in_this_method": false}, "notes_on_the_results": {"notes": ["The anisotropy is not settled, since the spins' response to spin–orbit coupling could not be solved.", "The remaining notes are on the crystal's structure and ground state.", "The magnetic order is undecided, since the lowest states are too close to rank with confidence."]}, "run_times": {"this_calculation": ["r²SCAN single point with force-theorem magnetic anisotropy, stopped by an error (16 atoms, 108 k-points, spin-polarised): 6.6 min on 16 vCPUs (AMD EPYC)."]}}